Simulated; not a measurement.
{"formula": "HgCdI4", "space_group": "P-4m2", "property": "Bader charges", "method": {"name": "r²SCAN+rVV10, with Bader's analysis of the density", "program": "our DFT code", "known_error": "In our tests on over 100 crystals, our DFT code's and VASP's mean charges of an element differed by 0.01 e in the median, and by about 0.3 e at most, in perchlorates, where our DFT code's match a calculation with all the electrons."}, "notes": ["Sites are numbered by element in the order of the structure's list, and are given only where an element's atoms differ by 0.05 e or more.", "A Bader charge is not an oxidation state: in a salt it's usually smaller, and in an alloy it also counts how the atoms share the space.", "Our own script averages the atoms' charges, and gives any maximum of the density on a bond between two like atoms of a non-metal or metalloid to those atoms.", "The values leave out spin–orbit coupling.", "The remaining notes are on the crystal's structure and ground state.", "The gap of a halide in r²SCAN+rVV10 is typically 25 to 35% too narrow, by our tests.", "With spin–orbit coupling a gap in r²SCAN+rVV10 is usually too narrow, so it needn't be nearer the real one than the gap without."], "structure": {"cell": {"a": 4.391, "c": 12.59}, "sites": [["Hg", "1a", 0, 0, 0], ["Cd", "1c", 0.5, 0.5, 0.5], ["I", "2g", 0, 0.5, 0.1405], ["I", "2g", 0, 0.5, 0.6386]], "relaxed_in": "r²SCAN+rVV10", "starting_structure": "a calculated one from the Open Quantum Materials Database"}, "values": {"mean_charges_e": {"Hg": 0.45, "Cd": 0.82, "I": -0.32}, "charges_of_unlike_sites_e": {"I1": -0.23, "I2": -0.41}, "mean_basin_volumes_Å3": {"Hg": 28.0, "Cd": 23.0, "I": 47.9}}, "ground_state": {"method": "r²SCAN+rVV10", "program": "our DFT code", "energy_above_hull_meV_per_atom": 17, "magnetic_order": "none"}, "run_times": {"this_property": ["Our DFT code, r²SCAN+rVV10 single point with Bader charges (6 atoms, 144 k-points): 27 s on 4 vCPUs (Intel Xeon)."]}}